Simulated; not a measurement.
{"formula": "ZrTa3V8", "space_group": "P3m1", "property": "optical response and colour of a metal", "method": {"name": "r²SCAN", "program": "dft", "known_error": "In our tests on 21 metals, its reflectance near 633 nm missed the measured one by 4 percentage points in the median, but by 19 to 28 in copper, TiN and AuAl₂, and in an earlier test by 38 in VN."}, "notes": ["The spectrum is that of independent particles, without local fields or spin–orbit coupling. The free electrons' damping isn't calculated, but taken as 0.1 eV. The transitions between bands are smeared by 0.1 eV, and their lifetimes, which would smooth peaks and dips, are left out.", "A reflectance is a flat surface's at normal incidence, and the colour is that of its mirror reflection in daylight. They and ε are means over polarisations. The film is free-standing and has that mean ε, and the sunlight is AM1.5G. The sphere is far smaller than the wavelength, and a value for a range is a mean over photon energy. The dip is the lowest clear local minimum from 390 to 750 nm, and its place is only rough.", "The lowest plasmon is taken as the first energy at which ε₁ rises through zero with an ε₂ under 2, or under 5 if that zero is sharp. The strongest peak of energy loss can lie far higher. Over 8 eV ε₁ often grazes zero, so the plasmon can be many eV wide, and another zero could have counted. Its energy hasn't been tested against measurement."], "values": {"unscreened_plasma_energy_of_free_electrons_eV": 2.55, "least_unscreened_plasma_energy_over_polarisations_eV": 2.34, "polarisation_of_plasmon_and_onset": "across c", "lowest_plasmon_eV": 20.06, "interband_onset_eV": null, "reflectance_percent": {"450 nm": 63, "550 nm": 63, "633 nm": 62, "650 nm": 62}, "permittivity_at_633_nm": {"ε1": 2.7, "ε2": 38}, "dip_in_reflectance": {"wavelength_nm": 700, "reflectance_percent": 61}, "interband_ε2": {"0.5 eV": 82, "0.75 eV": 57, "1 eV": 50, "1.25 eV": 40, "1.5 eV": 39, "2 eV": 37, "3 eV": 20, "5 eV": 13}, "colour_CIELAB": {"L*": 84, "a*": -2, "b*": 0, "C*": 2}, "sunlight_absorbed_by_an_opaque_piece_percent": 36, "daylight_through_a_10_nm_film_percent": 11, "width_of_hyperbolic_range_eV": 0.0, "absorption_of_a_small_sphere_in_water_um2_per_um3": {"400 to 700 nm": 9.5, "700 to 1350 nm": 3.3}, "mean_interband_ε2_from_800_to_2500_nm": 51}, "structure": {"cell": {"a": 5.092, "c": 8.16}, "sites": [["Zr", "1a", 0, 0, 0], ["Ta", "1a", 0, 0, 0.3805], ["Ta", "1b", "1/3", "2/3", 0.5005], ["Ta", "1b", "1/3", "2/3", 0.8697], ["V", "1c", "2/3", "1/3", 0.4383], ["V", "1c", "2/3", "1/3", 0.9367], ["V", "3d", 0.4965, 0.5035, 0.1926], ["V", "3d", 0.836, 0.164, 0.6825]], "relaxed_in": "r²SCAN", "starting_structure": "a calculated one from the Alexandria database"}, "ground_state": {"method": "r²SCAN", "program": "dft", "energy_above_hull_meV_per_atom": 33, "magnetic_order": "none"}, "notes_on_the_results": {"notes": ["The free electrons' plasma energy is 2.55 eV (2.7 across c and 2.3 along c). The plasmon is given for light polarised across c, where the crystal conducts best. That polarisation's ε₁ first rises through zero at 0.76 eV, but with an ε₂ of 54 that is too damped to count as a plasmon. The lowest zero that is sharp, or has little loss, is the plasmon at 20.06 eV.", "For light polarised across c, the ε₂ of the transitions between bands is already over 1 at 0.3 eV, the lowest energy that is looked at, so no onset is given. A clear window, in which it stays under 1 just above the plasmon, is looked for only where the plasmon lies under 5 eV.", "The absorption of a small sphere of it in water has no strong, clear peak between 0.5 and 5 eV, but rises to 39 μm² per μm³ by 5 eV. The sphere's plasmon needs ε₁ near −3.5 and a small ε₂.", "From 0.42 eV to 0.75 eV, ε₁ is negative for one polarisation and positive for another, and that is the widest of several such stretches. But to count as hyperbolic it has to be larger in size than ε₂ in both, and no such range is 0.05 eV wide. Within that stretch it comes nearest at 0.56 eV, where ε is −27 + 73i across c and 16 + 87i along c."]}, "run_times": {"this_property": ["r²SCAN single point with independent-particle optics (12 atoms, 450 k-points, 195 bands, k·p interpolation between the k-points): 3.0 min on 4 vCPUs (AMD EPYC)."]}}